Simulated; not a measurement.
{"formula": "Y8NSe4S3", "space_group": "R-3m", "property": "plasma frequency and Fermi velocity", "method": {"name": "r²SCAN", "program": "The DFT code and BoltzTraP2 26.3.1", "known_error": "In our tests on 28 metals, its plasma frequencies missed the measured ones by 13% in the median and were mostly too high, most of all in the magnets Fe and FeSn, at 1.7 and 2.6 times the measured."}, "notes": ["BoltzTraP2 interpolated the bands from 189 irreducible k-points. The sums over the Fermi surface are at 300 K, without spin–orbit coupling. The plasma frequency is Drude's, unscreened. All electrons are taken to have one mean free path λ, which isn't calculated. Correlations that make electrons heavier are left out."], "values": {"plasma_frequency_eV": 2.82, "rms_fermi_velocity_1e5_m_per_s": 4.17, "resistivity_times_mean_free_path_1e-16_ohm_m2": 29.4, "lowest_plasma_frequency_eV": 2.28, "highest_plasma_frequency_eV": 3.05, "resistivity_times_mean_free_path_along_best_axis_1e-16_ohm_m2": 26.0, "resistivity_times_mean_free_path_along_worst_axis_1e-16_ohm_m2": 39.7}, "structure": {"cell": {"a": 7.829, "c": 19.667}, "sites": [["Y", "6c", 0, 0, 0.2581], ["Y", "18h", 0.1534, 0.8466, 0.0705], ["N", "3a", 0, 0, 0], ["Se", "3b", 0, 0, 0.5], ["Se", "9d", 0.5, 0, 0.5], ["S", "9e", 0.5, 0, 0]], "relaxed_in": "r²SCAN", "starting_structure": "a calculated one from the Alexandria database"}, "ground_state": {"method": "r²SCAN", "program": "dft", "energy_above_hull_meV_per_atom": 28, "magnetic_order": "none"}, "notes_on_the_results": {"notes": ["The plasma frequency is 3.05 eV in the ab plane and 2.28 along c, with a root mean square of 2.82. On their own k-mesh, these sums have 0.38 states per eV and atom at the Fermi level.", "The resistivity times λ is 26.0 × 10⁻¹⁶ Ω m² in the ab plane and 39.7 along c, with a harmonic mean of 29.4."]}, "run_times": {"this_property": ["r²SCAN single point with band energies, 5 runs (16 atoms, 5×5×5 k-mesh): from 9 s (bands at 32 k-points) to 30 s (bands at 320 k-points) on 16 vCPUs (AMD EPYC), summing to 1.7 min.", "BoltzTraP2, band interpolation and Boltzmann transport, 3 runs (16 atoms, 5 bands): from 2 s (32 irreducible k-points) to 2 s (189 irreducible k-points) on 4 vCPUs (Intel Xeon), summing to 6 s.", "Together these used 27 vCPU-minutes."]}}